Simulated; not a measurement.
{"formula": "Ti3Ni2IrAl3", "space_group": "P-62m", "property": "plasma frequency and Fermi velocity", "method": {"name": "r²SCAN", "program": "The DFT code and BoltzTraP2 26.3.1", "known_error": "In our tests on 28 metals, its plasma frequencies missed the measured ones by 13% in the median and were mostly too high, most of all in the magnets Fe and FeSn, at 1.7 and 2.6 times the measured."}, "notes": ["BoltzTraP2 interpolated the bands from 144 irreducible k-points. The sums over the Fermi surface are at 300 K, without spin–orbit coupling. The plasma frequency is Drude's, unscreened. All electrons are taken to have one mean free path λ, which isn't calculated. Correlations that make electrons heavier are left out.", "These are the figures of the magnetic order that is given, and can change much with that order."], "caution": "The crystal's structure or ground state is in some doubt; see the notes after the results.", "values": {"plasma_frequency_eV": 2.21, "rms_fermi_velocity_1e5_m_per_s": 2.7, "resistivity_times_mean_free_path_1e-16_ohm_m2": 28.3, "lowest_plasma_frequency_eV": 1.28, "highest_plasma_frequency_eV": 3.38, "resistivity_times_mean_free_path_along_best_axis_1e-16_ohm_m2": 12.4, "resistivity_times_mean_free_path_along_worst_axis_1e-16_ohm_m2": 79.4, "spin_polarisation_of_current_percent": 25}, "structure": {"cell": {"a": 7.113, "c": 2.943}, "sites": [["Ti", "3f", 0.382, 0, 0], ["Ni", "2d", "1/3", "2/3", 0.5], ["Ir", "1a", 0, 0, 0], ["Al", "3g", 0.7075, 0, 0.5]], "relaxed_in": "r²SCAN", "starting_structure": "a calculated one from the Open Quantum Materials Database"}, "ground_state": {"method": "r²SCAN", "program": "dft", "energy_above_hull_meV_per_atom": 97, "magnetic_order": "ferromagnetic"}, "notes_on_the_results": {"notes": ["The plasma frequency is 1.28 eV in the ab plane and 3.38 along c, with a root mean square of 2.21.", "The resistivity times λ is 79.4 × 10⁻¹⁶ Ω m² in the ab plane and 12.4 along c, with a harmonic mean of 28.3.", "The mean plasma frequency is 1.75 eV for the majority spin and 1.35 eV for the minority spin, which add in squares. In these sums the two spins have 0.25 and 0.12 states per eV and atom, with root-mean-square velocities of 2.60 and 2.91 × 10⁵ m/s. With one relaxation time, the current's spin polarisation is 25%, in favour of the majority spin.", "The remaining notes are on the crystal's structure and ground state.", "DFT often gives a metal weak moments that the real one lacks, so this one's may not be real."]}, "run_times": {"this_property": ["r²SCAN single point with band energies, 3 runs (9 atoms, 833 k-points, spin-polarised): from 17 s (bands at 72 k-points) to 22 s (bands at 320 k-points) on 16 vCPUs, summing to 60 s.", "BoltzTraP2, band interpolation and Boltzmann transport, 2 runs (9 atoms): 5 s (12 bands, 72 irreducible k-points) and 5 s (13 bands, 144 irreducible k-points) on 4 vCPUs (Intel Xeon).", "Together these used 17 vCPU-minutes."]}}